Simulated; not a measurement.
{"material": "amorphous Ge₂₁Sn₆Te₃₈Se₃₅", "nominal_atomic_percent": {"Ge": 21.0, "Se": 35.0, "Sn": 6.0, "Te": 38.0}, "how_its_cells_were_made": "A learned potential (a NEP) cooled 6 melts of about 100 atoms (starting temperature 1200 K) at 0.7 K/ps, under 0.3 GPa, and another, PET-MAD, annealed them. VASP, in r²SCAN+rVV10 without spin, then relaxed each glass's atoms and volume at 0 K. The melts were cooled under a load, which was chosen to bring six trial glasses near their measured densities. So fast a quench leaves more disorder than a real glass has, and the composition may really crystallise or unmix.", "cell": "Number 5 of 6. One cell's values scatter about the glass's.", "atoms_in_the_cell": {"Ge": 21, "Se": 35, "Sn": 6, "Te": 38}, "structure": {"method": "A learned potential's quench, last relaxed in r²SCAN+rVV10 by our DFT code.", "cubic_cell_side_angstrom": 14.941, "positions_angstrom": {"Ge": [[11.46, 8.67, 8.58], [10.01, 1.54, 8.96], [14.87, 10.09, 7.72], [5.88, 10.88, 3.81], [5.81, 9.31, 12.58], [6.09, 3.32, 11.87], [3.9, 12.75, 13.02], [14.42, 8.32, 4.16], [2.85, 4.67, 13.0], [13.12, 10.9, 10.91], [4.07, 11.42, 1.35], [2.01, 0.78, 5.74], [6.92, 8.83, 9.74], [2.94, 9.85, 14.74], [5.25, 0.47, 10.92], [6.19, 2.43, 1.72], [12.02, 11.48, 14.37], [9.08, 6.99, 7.35], [3.3, 4.12, 1.7], [10.93, 14.44, 5.77], [3.8, 3.99, 4.99]], "Se": [[6.89, 7.01, 8.23], [13.78, 8.15, 8.54], [2.31, 10.99, 12.74], [9.88, 12.05, 0.31], [10.13, 9.03, 6.65], [6.73, 14.3, 9.57], [14.69, 11.83, 9.36], [3.17, 14.25, 11.29], [10.29, 12.55, 4.44], [2.21, 5.62, 0.22], [1.53, 14.16, 7.43], [6.36, 1.19, 12.91], [6.42, 11.09, 1.48], [1.5, 8.01, 2.88], [10.27, 1.32, 11.3], [13.45, 12.17, 1.31], [7.48, 10.82, 8.68], [14.37, 0.4, 10.26], [8.89, 5.42, 5.64], [4.03, 2.18, 0.65], [10.51, 6.58, 9.24], [4.66, 8.85, 10.56], [8.03, 4.35, 10.91], [7.92, 8.43, 11.94], [11.0, 10.56, 9.91], [5.21, 5.0, 13.24], [4.76, 2.68, 10.0], [1.87, 3.93, 3.58], [3.51, 11.24, 3.65], [13.25, 14.07, 5.85], [4.61, 8.18, 14.3], [12.68, 12.72, 12.42], [0.49, 2.54, 6.29], [2.0, 2.5, 12.77], [11.01, 0.85, 1.76]], "Sn": [[14.19, 0.7, 7.64], [0.23, 14.17, 14.66], [1.82, 2.13, 10.1], [11.22, 13.27, 2.16], [12.67, 2.27, 11.0], [5.17, 12.09, 9.28]], "Te": [[8.02, 3.25, 0.0], [2.25, 6.27, 11.0], [3.57, 13.83, 0.45], [13.72, 1.77, 13.77], [10.4, 5.12, 13.22], [9.79, 14.05, 8.05], [0.41, 4.75, 9.65], [3.69, 5.64, 6.95], [1.81, 14.44, 3.47], [8.17, 3.4, 8.58], [10.32, 1.85, 4.81], [5.56, 4.74, 3.07], [11.69, 8.99, 13.75], [13.96, 8.81, 12.23], [7.58, 1.66, 5.16], [14.12, 10.65, 5.32], [14.26, 6.23, 5.74], [10.94, 6.59, 4.02], [4.4, 1.74, 6.23], [12.05, 5.0, 0.52], [4.51, 13.16, 6.53], [14.32, 5.42, 13.67], [6.63, 0.17, 3.07], [13.0, 4.63, 3.9], [8.83, 8.87, 3.09], [6.94, 12.75, 5.33], [12.58, 8.42, 2.36], [9.37, 4.83, 1.97], [0.21, 1.11, 1.89], [8.26, 7.25, 0.97], [12.71, 5.21, 11.48], [2.42, 9.48, 8.13], [11.37, 0.36, 14.22], [0.63, 8.9, 0.62], [6.34, 11.85, 12.79], [12.13, 2.78, 8.04], [6.61, 8.55, 4.75], [3.36, 8.22, 5.88]]}}, "density": {"method": "The volume that VASP's r²SCAN+rVV10 gave after the learned potential's quench.", "known_error": "It was about 4% under the measured density in 32 chalcogenide glasses and films.", "g_per_cm3": 4.9}, "thermal_conductivity": {"method": "Calculated by the harmonic theory of Allen and Feldman, in r²SCAN+rVV10 without spin, by our plane-wave PAW DFT code. That relaxed the cell's atoms again at its volume, to 0.003 eV/Å, and found its force constants by perturbation theory, at 300 eV and Γ. They were interpolated to 4×4×4 wavevectors, with the long-ranged forces of the Born charges. A mode's diffusivity sums its couplings to the others by the heat flux, and we gave that sum's delta function a Gaussian's standard deviation of 0.32 meV, which is four spacings of the lower half of the modes. The modes have Bose–Einstein statistics, and the structure is frozen at every temperature. Anharmonicity, the long free paths of sound waves, any electrons' heat and a film's interfaces are left out.", "known_error": "It usually reads low, and it failed its check on changes. For about 35 chalcogenide glasses and films at room temperature, it gave a median of about 0.75 of the measured value, and 0.6 to 1.15 for eight in ten. Most bulk selenides read about 0.7, as did Ge₂Sb₂Te₅, the best-measured film, while one laboratory's films and two Te-rich glasses mostly read high. It followed the changes among bulk Ge–Ga–Se glasses, but among like tellurides it did worse than assuming none. Other temperatures are unchecked, and many such glasses soften or crystallise below 600 K.", "at_300_k_w_per_m_k": 0.13, "along_x_y_and_z_at_300_k_w_per_m_k": [0.132, 0.0994, 0.159], "by_temperature_w_per_m_k": {"100 K": 0.121, "150 K": 0.126, "200 K": 0.128, "250 K": 0.129, "300 K": 0.13, "400 K": 0.131, "500 K": 0.131, "600 K": 0.131}}, "dielectric_response": {"method": "Perturbation theory in r²SCAN+rVV10 by our DFT code, on one shifted k-point, with the ions' part from the harmonic modes at Γ. One soft mode can dominate that part in a cell.", "known_error": "These weren't checked against measurements, and defect levels in a quenched cell's gap can inflate them. In 99 chalcogenide cells the electronic constant was a median 6% above that of a method in VASP, and the static one 9%. In this cell, the program warned that the k-points may be too few for this response.", "electronic_dielectric_constant": 11.0, "static_dielectric_constant": 17.2, "mean_born_charges_e": {"Ge": 2.41, "Se": -1.57, "Sn": 3.05, "Te": -0.36}}, "run_times": ["r²SCAN+rVV10 relaxation, perturbation theory with a field and Allen–Feldman sums in our DFT code (100 atoms): 3,263 s on 16 vCPUs (AMD EPYC)."]}